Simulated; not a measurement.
{"material": "RhAs on Si(110)", "family": "metallic compounds on silicon and germanium", "design": {"semiconductor": "Si", "face": "(110)", "contact": "RhAs"}, "name": "RhAs on Si(110)", "semiconductor": "Si", "semiconductor_face": "(110)", "contact": "RhAs", "contact_structure": "relaxed from COD 9017395", "contact_space_group": "Pnma", "spin": "none, so any magnetic order is left out", "terminating_element": null, "segregated_element": null, "method": "Periodic cells of alternating semiconductor and contact, each with two interfaces and its own orientation of the contact, which takes the strain. The learned potential PET-MAD chose each cell's endings and arrangement. Our DFT code then relaxed all but the semiconductor's middle in r²SCAN (PAW, 480 eV). A barrier joins r²SCAN's Fermi level to the bulk's HSE06 band edges through the electrostatic potential in that middle, with spin–orbit coupling in the valence edge. It and the interface energy are means of the cell's two interfaces. The interface energy is against the bulk semiconductor and the strained contact, whose strain energy is the learned potential's, at the chemical potentials given, which are in the middle of any range that is left free, and against the pure element for any added atoms. That with no reservoir has each cell at the potentials that favour it least, of those that the two crystals allow. A relaxation has settled once its forces are under 0.12 eV/Å and the next step promises under 0.03 eV, or once they are under 0.35 eV/Å and two steps have gained under 0.03 eV.", "check_against_measurements": {"summary": "This method failed its comparison with measurements on such contacts. Against published barriers of 12 compound contacts on Si and Ge, half of them sputtered nitrides and most with one reading, it was 0.30 eV off (root mean square). The difference between two contacts was 0.36 eV off, which is worse than the 0.26 eV of predicting none, and had the right sign in only 7 of 18 pairs that differ by 0.2 eV or more. Three of the nitrides, including the worst miss, had an amorphous layer at the interface, which the calculation lacks, but it fails without them too. SiGe and interface energies are unchecked. So these values are this method's, and aren't known to be a real contact's.", "properties": {}}, "notes": ["arsenic's chemical potential is against its layers as r²SCAN relaxed them, which lie much further apart than in grey arsenic", "every interface is clean and at 0 K; the search lets the outer 3 to 4 Å of each crystal mix, which for a reactive metal can take up most or all of the contact, as that may be only 11 Å thick", "the search is short and can miss the lowest arrangement, and the barriers have no image lowering or band bending", "the k-mesh is shifted to leave out the zone's centre, so states at a band's very edge aren't sampled; a negative barrier means that the Fermi level lies in the band, and its size is rough", "VASP supplied the band edges' small steps from the k-mesh to the true extrema, and the spin–orbit shift"], "caution": "Some of these results are doubtful; see the notes after them.", "electron_barrier_eV": 0.61, "hole_barrier_eV": 0.51, "hse06_band_gap_eV": 1.12, "interface_energy_J_per_m2": 0.08, "interface_energy_with_no_reservoir_J_per_m2": 0.67, "values_are": "means over the cells", "cells_without_a_result": 0, "barrier_standard_error_eV": 0.08, "barrier_standard_error_is": "from the 0.14 eV by which such a contact's cells usually scatter", "chemical_potentials_against_the_elements_eV": {"Si": 0.0, "Rh": -0.52, "As": -0.52}, "cells": [{"contact_face": "(001)", "contact_strains_percent": [6.5, -4.1], "area_angstrom2": 62.8, "formula": "As30Rh40Si78", "electron_barrier_eV": 0.69, "hole_barrier_eV": 0.43, "interface_energy_J_per_m2": 0.0, "k_mesh": [4, 4, 1], "largest_force_eV_per_angstrom": 0.082, "relaxation_settled": true, "thickest_mixed_layer_angstrom": 1.5, "contact_atoms": 70, "contact_atoms_over_3.6_angstrom_from_the_semiconductors": 42, "structure_from_the_learned_potential": {"lattice_angstrom": [[3.846, 5.44, 0.0], [-7.693, 5.44, 0.0], [2.66, -2.856, 41.947]], "species": ["Rh", "Rh", "Rh", "As", "As", "As", "As", "As", "As", "Rh", "Rh", "Rh", "Rh", "Rh", "Si", "Si", "Rh", "Si", "Si", "Si", "Si", "Rh", "Rh", "Si", "Si", "Si", "Si", "Si", "Si", "Si", "Si", "Si", "Si", "Si", "Si", "Si", "Si", "Si", "Si", "Si", "Si", "Si", "Si", "Si", "Si", "Si", "Si", "Si", "Si", "Si", "Si", "Si", "Si", "Si", "Si", "Si", "Si", "Si", "Si", "Si", "Si", "Si", "Si", "Si", "Si", "Si", "Si", "Si", "Si", "Si", "Si", "Si", "Si", "Si", "Si", "Si", "Si", "Si", "Si", "Si", "Si", "Si", "Si", "Si", "Si", "Si", "Si", "Si", "Si", "Rh", "Si", "Rh", "Si", "Si", "Rh", "Si", "Si", "Si", "Rh", "Rh", "Rh", "Rh", "Rh", "As", "As", "As", "As", "As", "As", "Rh", "Rh", "Rh", "Rh", "Rh", "Rh", "As", "As", "As", "As", "As", "As", "Rh", "Rh", "Rh", "Rh", "Rh", "Rh", "As", "As", "As", "As", "As", "As", "Rh", "Rh", "Rh", "Rh", "Rh", "Rh", "As", "As", "As", "As", "As", "As", "Rh", "Rh", "Rh"], "cartesian_positions_angstrom": [[0.812, 2.534, -16.238], [-0.478, 6.249, -16.125], [-5.577, 4.245, -15.998], [-4.841, 6.66, -15.402], [-3.334, 3.024, -15.401], [1.407, 4.731, -15.232], [-3.53, 9.294, -14.389], [-0.6, 1.988, -14.33], [-2.034, 5.652, -14.334], [-0.898, 7.614, -13.564], [-6.173, 5.791, -13.405], [-2.135, 3.543, -13.173], [-3.793, 7.232, -13.144], [1.993, 4.418, -12.82], [-4.176, 4.844, -12.559], [0.881, 6.557, -12.505], [-0.701, 1.453, -11.817], [-5.911, 7.643, -11.844], [-0.173, 3.935, -11.829], [-3.622, 9.995, -11.677], [-2.18, 8.126, -11.583], [-2.145, 5.699, -11.218], [-3.786, 3.122, -11.024], [1.609, 6.921, -9.816], [-3.853, 5.126, -9.723], [-0.04, 5.142, -9.708], [0.001, 0.228, -9.642], [-5.619, 6.756, -9.65], [-1.235, 7.168, -9.57], [-3.882, 9.602, -7.77], [-1.985, 2.634, -7.715], [-5.721, 8.139, -7.743], [-0.038, 3.946, -7.709], [-3.783, 4.139, -7.594], [-1.899, 8.271, -7.636], [-1.908, 6.825, -5.771], [-5.757, 6.815, -5.782], [-1.935, 1.321, -5.77], [-3.825, 5.49, -5.718], [0.009, 0.003, -5.782], [-0.014, 5.398, -5.81], [-3.846, 4.08, -3.846], [-3.846, 9.519, -3.846], [0.0, 4.08, -3.846], [-1.923, 8.159, -3.846], [1.923, 2.72, -3.846], [-1.923, 2.72, -3.846], [-1.923, 6.8, -1.923], [-5.77, 6.8, -1.923], [-1.923, 1.36, -1.923], [-3.846, 5.44, -1.923], [0.0, 0.0, -1.923], [0.0, 5.44, -1.923], [-3.846, 4.08, 0.0], [-3.846, 9.519, 0.0], [0.0, 4.08, 0.0], [-1.923, 8.159, 0.0], [1.923, 2.72, 0.0], [-1.923, 2.72, 0.0], [-1.923, 6.8, 1.923], [-5.77, 6.8, 1.923], [-1.923, 1.36, 1.923], [-3.846, 5.44, 1.923], [0.0, 0.0, 1.923], [0.0, 5.44, 1.923], [-3.846, 4.08, 3.846], [-3.846, 9.519, 3.846], [0.0, 4.08, 3.846], [-1.923, 8.159, 3.846], [1.923, 2.72, 3.846], [-1.923, 2.72, 3.846], [-1.921, 6.825, 5.827], [-5.763, 6.773, 5.733], [-1.939, 1.352, 5.754], [-3.836, 5.444, 5.768], [-0.008, 0.006, 5.745], [-0.015, 5.434, 5.802], [-3.879, 9.529, 7.652], [-1.96, 2.72, 7.661], [-5.754, 8.103, 7.647], [-3.864, 4.101, 7.697], [0.008, 4.016, 7.702], [-1.948, 8.202, 7.783], [0.002, 0.036, 9.548], [1.892, 6.788, 9.546], [-3.731, 5.49, 9.609], [-5.741, 6.866, 9.678], [-2.012, 7.031, 9.856], [0.469, 4.806, 9.866], [-0.045, 6.762, 11.106], [-4.368, 9.4, 11.242], [1.189, 3.074, 11.288], [-1.764, 2.577, 11.556], [-3.055, 4.566, 11.627], [-3.984, 7.131, 11.593], [0.265, 4.828, 12.563], [-6.2, 6.411, 12.616], [-1.002, 8.32, 12.658], [-3.055, 9.543, 13.146], [-1.796, 6.046, 13.15], [-0.35, 2.403, 13.421], [-4.35, 5.052, 13.635], [0.852, 6.789, 13.775], [-3.579, 7.406, 14.262], [2.994, 5.612, 14.364], [-2.012, 3.863, 14.506], [0.82, 2.781, 15.51], [-5.878, 4.55, 15.534], [-0.739, 6.411, 15.543], [-3.638, 3.262, 16.175], [-4.901, 6.808, 16.204], [1.495, 5.082, 16.234], [-1.106, 4.272, 16.847], [-2.371, 7.891, 16.863], [0.175, 0.704, 16.808], [-1.943, 1.878, 17.425], [-3.219, 5.471, 17.46], [-4.521, 9.092, 17.435], [0.529, 4.76, 18.567], [-0.774, 8.386, 18.57], [-5.91, 6.566, 18.563], [-0.408, 2.478, 19.218], [-1.687, 6.09, 19.233], [-2.978, 9.731, 19.221], [0.922, 6.885, 19.82], [-4.211, 5.057, 19.844], [2.198, 3.261, 19.812], [-2.058, 3.862, 20.475], [-3.342, 7.503, 20.459], [3.07, 5.688, 20.476], [0.606, 2.789, 21.592], [-0.673, 6.381, 21.578], [-5.822, 4.591, 21.593], [1.529, 5.047, 22.239], [-3.592, 3.206, 22.232], [-4.915, 6.896, 22.205], [-1.092, 4.283, 22.847], [-2.377, 7.876, 22.803], [0.179, 0.672, 22.836], [-1.962, 1.809, 23.526], [-3.244, 5.494, 23.436], [-4.471, 9.106, 23.538], [0.431, 4.772, 24.641], [-0.746, 8.331, 24.588], [-5.904, 6.627, 24.602], [-0.407, 2.448, 25.278], [-1.717, 6.183, 25.217], [-2.852, 9.304, 25.467]]}, "structure_relaxed_in_r2scan": {"lattice_angstrom": [[3.846, 5.44, 0.0], [-7.693, 5.44, 0.0], [2.628, -2.792, 41.913]], "species": ["Rh", "Rh", "Rh", "As", "As", "As", "As", "As", "As", "Rh", "Rh", "Rh", "Rh", "Rh", "Si", "Si", "Rh", "Si", "Si", "Si", "Si", "Rh", "Rh", "Si", "Si", "Si", "Si", "Si", "Si", "Si", "Si", "Si", "Si", "Si", "Si", "Si", "Si", "Si", "Si", "Si", "Si", "Si", "Si", "Si", "Si", "Si", "Si", "Si", "Si", "Si", "Si", "Si", "Si", "Si", "Si", "Si", "Si", "Si", "Si", "Si", "Si", "Si", "Si", "Si", "Si", "Si", "Si", "Si", "Si", "Si", "Si", "Si", "Si", "Si", "Si", "Si", "Si", "Si", "Si", "Si", "Si", "Si", "Si", "Si", "Si", "Si", "Si", "Si", "Si", "Rh", "Si", "Rh", "Si", "Si", "Rh", "Si", "Si", "Si", "Rh", "Rh", "Rh", "Rh", "Rh", "As", "As", "As", "As", "As", "As", "Rh", "Rh", "Rh", "Rh", "Rh", "Rh", "As", "As", "As", "As", "As", "As", "Rh", "Rh", "Rh", "Rh", "Rh", "Rh", "As", "As", "As", "As", "As", "As", "Rh", "Rh", "Rh", "Rh", "Rh", "Rh", "As", "As", "As", "As", "As", "As", "Rh", "Rh", "Rh"], "cartesian_positions_angstrom": [[0.796, 2.53, -16.214], [-0.488, 6.236, -16.138], [-5.595, 4.295, -16.007], [-4.747, 6.63, -15.398], [-3.264, 2.997, -15.405], [1.38, 4.714, -15.259], [-3.54, 9.324, -14.351], [-0.627, 2.004, -14.333], [-2.005, 5.672, -14.291], [-0.883, 7.7, -13.644], [-6.113, 5.828, -13.406], [-2.105, 3.557, -13.149], [-3.71, 7.192, -13.158], [2.03, 4.415, -12.9], [-4.185, 4.832, -12.513], [0.855, 6.556, -12.519], [-0.732, 1.455, -11.799], [-5.911, 7.685, -11.855], [-0.151, 3.949, -11.802], [-3.622, 10.04, -11.687], [-2.205, 8.141, -11.59], [-2.174, 5.692, -11.173], [-3.808, 3.031, -11.048], [1.626, 6.892, -9.762], [-3.909, 5.084, -9.763], [-0.041, 5.161, -9.669], [-0.048, 0.255, -9.602], [-5.651, 6.765, -9.669], [-1.296, 7.148, -9.551], [-3.888, 9.59, -7.767], [-1.991, 2.636, -7.701], [-5.726, 8.126, -7.74], [-0.036, 3.936, -7.692], [-3.791, 4.144, -7.61], [-1.908, 8.27, -7.619], [-1.911, 6.817, -5.761], [-5.767, 6.811, -5.779], [-1.942, 1.32, -5.766], [-3.834, 5.488, -5.72], [-0.002, -0.003, -5.786], [-0.016, 5.391, -5.804], [-3.846, 4.08, -3.846], [-3.846, 9.519, -3.846], [0.0, 4.08, -3.846], [-1.923, 8.159, -3.846], [1.923, 2.72, -3.846], [-1.923, 2.72, -3.846], [-1.923, 6.8, -1.923], [-5.77, 6.8, -1.923], [-1.923, 1.36, -1.923], [-3.846, 5.44, -1.923], [0.0, 0.0, -1.923], [0.0, 5.44, -1.923], [-3.846, 4.08, 0.0], [-3.846, 9.519, 0.0], [0.0, 4.08, 0.0], [-1.923, 8.159, 0.0], [1.923, 2.72, 0.0], [-1.923, 2.72, 0.0], [-1.923, 6.8, 1.923], [-5.77, 6.8, 1.923], [-1.923, 1.36, 1.923], [-3.846, 5.44, 1.923], [0.0, 0.0, 1.923], [0.0, 5.44, 1.923], [-3.846, 4.08, 3.846], [-3.846, 9.519, 3.846], [0.0, 4.08, 3.846], [-1.923, 8.159, 3.846], [1.923, 2.72, 3.846], [-1.923, 2.72, 3.846], [-1.911, 6.818, 5.814], [-5.75, 6.783, 5.743], [-1.932, 1.362, 5.754], [-3.829, 5.448, 5.762], [-0.001, 0.021, 5.728], [0.002, 5.432, 5.808], [-3.859, 9.552, 7.626], [-1.943, 2.724, 7.664], [-5.723, 8.111, 7.66], [-3.85, 4.096, 7.675], [0.034, 4.016, 7.718], [-1.939, 8.205, 7.758], [0.005, 0.068, 9.511], [1.878, 6.82, 9.558], [-3.765, 5.472, 9.589], [-5.732, 6.889, 9.681], [-2.066, 7.062, 9.841], [0.566, 4.775, 9.89], [-0.107, 6.716, 11.096], [-4.288, 9.431, 11.202], [1.304, 3.092, 11.346], [-1.891, 2.531, 11.619], [-3.094, 4.559, 11.612], [-3.97, 7.128, 11.615], [0.215, 4.794, 12.538], [-6.255, 6.357, 12.541], [-1.029, 8.355, 12.563], [-3.032, 9.556, 13.161], [-1.802, 6.092, 13.126], [-0.323, 2.38, 13.376], [-4.305, 5.013, 13.692], [0.849, 6.765, 13.753], [-3.628, 7.398, 14.192], [2.963, 5.604, 14.336], [-2.049, 3.844, 14.47], [0.788, 2.734, 15.502], [-5.898, 4.486, 15.523], [-0.788, 6.38, 15.5], [-3.64, 3.237, 16.152], [-4.895, 6.81, 16.163], [1.466, 5.092, 16.2], [-1.1, 4.214, 16.834], [-2.345, 7.836, 16.915], [0.194, 0.625, 16.842], [-1.951, 1.841, 17.386], [-3.244, 5.435, 17.435], [-4.526, 9.062, 17.397], [0.531, 4.778, 18.521], [-0.749, 8.397, 18.555], [-5.889, 6.569, 18.532], [-0.422, 2.424, 19.174], [-1.696, 6.023, 19.212], [-2.994, 9.651, 19.218], [0.888, 6.913, 19.811], [-4.264, 5.102, 19.847], [2.145, 3.29, 19.791], [-2.05, 3.85, 20.463], [-3.327, 7.489, 20.462], [3.081, 5.686, 20.451], [0.585, 2.756, 21.554], [-0.69, 6.348, 21.552], [-5.843, 4.542, 21.581], [1.514, 5.087, 22.185], [-3.629, 3.26, 22.192], [-4.915, 6.92, 22.184], [-1.068, 4.183, 22.809], [-2.352, 7.79, 22.832], [0.214, 0.602, 22.809], [-1.994, 1.792, 23.509], [-3.271, 5.431, 23.436], [-4.496, 9.08, 23.511], [0.439, 4.803, 24.609], [-0.757, 8.318, 24.614], [-5.913, 6.66, 24.576], [-0.393, 2.361, 25.201], [-1.686, 6.008, 25.152], [-2.873, 9.323, 25.392]]}}, {"contact_face": "(001)", "contact_strains_percent": [4.2, -2.0], "area_angstrom2": 104.6, "formula": "As50Rh63Si131", "electron_barrier_eV": 0.67, "hole_barrier_eV": 0.45, "interface_energy_J_per_m2": 0.21, "rough_electron_barriers_at_the_semiconductors_upper_and_lower_faces_from_the_field_in_its_middle_eV": [0.59, 0.75], "k_mesh": [4, 2, 1], "largest_force_eV_per_angstrom": 0.089, "relaxation_settled": true, "thickest_mixed_layer_angstrom": 1.6, "contact_atoms": 113, "contact_atoms_over_3.6_angstrom_from_the_semiconductors": 69, "structure_from_the_learned_potential": {"lattice_angstrom": [[3.846, 5.44, 0.0], [-11.539, 10.879, 0.0], [-1.347, 2.154, 41.887]], "species": ["Rh", "Rh", "Rh", "Rh", "Rh", "As", "As", "As", "As", "As", "As", "As", "As", "As", "Rh", "As", "Rh", "Rh", "Rh", "Rh", "Rh", "Rh", "Rh", "Si", "Si", "Si", "Si", "Rh", "Si", "Si", "Si", "Si", "Si", "Si", "Si", "Rh", "Rh", "Si", "Si", "Si", "Si", "Si", "Si", "Si", "Si", "Si", "Si", "Si", "Si", "Si", "Si", "Si", "Si", "Si", "Si", "Si", "Si", "Si", "Si", "Si", "Si", "Si", "Si", "Si", "Si", "Si", "Si", "Si", "Si", "Si", "Si", "Si", "Si", "Si", "Si", "Si", "Si", "Si", "Si", "Si", "Si", "Si", "Si", "Si", "Si", "Si", "Si", "Si", "Si", "Si", "Si", "Si", "Si", "Si", "Si", "Si", "Si", "Si", "Si", "Si", "Si", "Si", "Si", "Si", "Si", "Si", "Si", "Si", "Si", "Si", "Si", "Si", "Si", "Si", "Si", "Si", "Si", "Si", "Si", "Si", "Si", "Si", "Si", "Si", "Si", "Si", "Si", "Si", "Si", "Si", "Si", "Si", "Si", "Si", "Si", "Si", "Si", "Si", "Si", "Si", "Si", "Si", "Si", "Si", "Si", "Si", "Si", "Rh", "Si", "Si", "Si", "Si", "Si", "Rh", "Rh", "Si", "Si", "Si", "Si", "Si", "Rh", "Rh", "Rh", "Rh", "Rh", "Rh", "Rh", "Rh", "Rh", "As", "As", "As", "As", "As", "As", "As", "As", "As", "As", "Rh", "Rh", "Rh", "Rh", "Rh", "Rh", "Rh", "Rh", "Rh", "Rh", "As", "As", "As", "As", "As", "As", "As", "As", "As", "As", "Rh", "Rh", "Rh", "Rh", "Rh", "Rh", "Rh", "Rh", "Rh", "Rh", "As", "As", "As", "As", "As", "As", "As", "As", "As", "As", "Rh", "Rh", "Rh", "Rh", "Rh", "Rh", "Rh", "Rh", "Rh", "Rh", "As", "As", "As", "As", "As", "As", "As", "As", "As", "As", "Rh", "Rh", "Rh", "Rh", "Rh"], "cartesian_positions_angstrom": [[-8.705, 11.097, -16.26], [-1.544, 10.156, -16.093], [-0.053, 6.855, -16.116], [-7.144, 7.889, -16.039], [1.455, 3.39, -16.141], [2.255, 5.78, -15.511], [-7.645, 13.405, -15.453], [-6.119, 10.183, -15.369], [-4.445, 6.929, -15.341], [-3.106, 3.649, -15.366], [-0.182, 2.646, -14.515], [-10.21, 10.133, -14.493], [-3.156, 9.568, -14.374], [-1.567, 6.331, -14.241], [-7.96, 9.738, -13.842], [-4.101, 12.606, -13.787], [-9.265, 12.605, -13.838], [0.751, 5.348, -13.642], [-5.684, 6.084, -13.416], [-1.777, 4.056, -13.331], [-0.317, 0.426, -13.092], [-5.211, 10.396, -13.052], [-3.339, 7.67, -12.895], [-7.208, 11.745, -12.828], [2.286, 3.799, -12.713], [1.541, 7.214, -12.488], [-3.706, 5.216, -12.429], [-5.604, 13.411, -11.977], [-5.509, 7.842, -11.793], [-3.068, 10.057, -11.765], [0.905, 1.938, -11.653], [-7.419, 9.29, -11.581], [-0.17, 4.11, -11.599], [-7.174, 15.12, -11.454], [-1.585, 8.202, -11.317], [-8.268, 12.996, -11.205], [-3.215, 3.387, -11.092], [-5.748, 12.396, -9.852], [1.761, 6.883, -9.759], [-7.587, 10.869, -9.766], [-3.789, 10.989, -9.697], [-5.633, 6.802, -9.645], [-3.794, 5.306, -9.653], [-0.016, 5.356, -9.586], [3.762, 5.482, -9.563], [-1.92, 6.73, -9.518], [-9.646, 12.148, -9.451], [-5.761, 13.628, -7.797], [-3.81, 9.574, -7.768], [-1.957, 2.662, -7.712], [-7.669, 9.55, -7.758], [-5.722, 8.198, -7.746], [-3.837, 4.066, -7.662], [-1.918, 8.166, -7.664], [-0.029, 4.016, -7.673], [-7.703, 14.97, -7.662], [1.929, 2.724, -7.624], [-5.756, 12.275, -5.825], [-1.933, 6.799, -5.755], [-5.761, 6.832, -5.797], [-9.604, 12.218, -5.739], [1.916, 6.777, -5.765], [-7.668, 10.88, -5.795], [-3.855, 5.448, -5.756], [-3.838, 10.898, -5.8], [-11.537, 10.876, -5.748], [-0.015, 5.423, -5.774], [-7.693, 9.519, -3.846], [-3.846, 4.08, -3.846], [-3.846, 9.519, -3.846], [-7.693, 14.959, -3.846], [0.0, 4.08, -3.846], [-5.77, 13.599, -3.846], [-1.923, 8.159, -3.846], [-5.77, 8.159, -3.846], [-9.616, 13.599, -3.846], [-1.923, 2.72, -3.846], [-5.77, 12.239, -1.923], [-1.923, 6.8, -1.923], [-5.77, 6.8, -1.923], [-9.616, 12.239, -1.923], [1.923, 6.8, -1.923], [-7.693, 10.879, -1.923], [-3.846, 5.44, -1.923], [-3.846, 10.879, -1.923], [-11.539, 10.879, -1.923], [0.0, 5.44, -1.923], [-7.693, 9.519, 0.0], [-3.846, 4.08, 0.0], [-3.846, 9.519, 0.0], [-7.693, 14.959, 0.0], [0.0, 4.08, 0.0], [-5.77, 13.599, 0.0], [-1.923, 8.159, 0.0], [-5.77, 8.159, 0.0], [-9.616, 13.599, 0.0], [-1.923, 2.72, 0.0], [-5.77, 12.239, 1.923], [-1.923, 6.8, 1.923], [-5.77, 6.8, 1.923], [-9.616, 12.239, 1.923], [1.923, 6.8, 1.923], [-7.693, 10.879, 1.923], [-3.846, 5.44, 1.923], [-3.846, 10.879, 1.923], [-11.539, 10.879, 1.923], [0.0, 5.44, 1.923], [-7.693, 9.519, 3.846], [-3.846, 4.08, 3.846], [-3.846, 9.519, 3.846], [-7.693, 14.959, 3.846], [0.0, 4.08, 3.846], [-5.77, 13.599, 3.846], [-1.923, 8.159, 3.846], [-5.77, 8.159, 3.846], [-9.616, 13.599, 3.846], [-1.923, 2.72, 3.846], [-5.779, 12.268, 5.814], [-1.928, 6.78, 5.731], [-5.784, 6.804, 5.766], [-9.615, 12.252, 5.79], [1.932, 6.77, 5.778], [-7.696, 10.892, 5.771], [-3.858, 5.446, 5.743], [-3.87, 10.896, 5.769], [-11.519, 10.853, 5.818], [-0.005, 5.427, 5.761], [-3.875, 4.058, 7.628], [-0.027, 4.052, 7.674], [-1.96, 8.16, 7.616], [-7.704, 9.516, 7.684], [-5.776, 8.169, 7.687], [-9.596, 13.63, 7.72], [-1.951, 2.717, 7.683], [-3.864, 9.519, 7.678], [-7.664, 14.962, 7.806], [-5.749, 13.568, 7.816], [-0.179, 5.488, 9.499], [-3.845, 5.403, 9.531], [-5.761, 6.716, 9.526], [-7.604, 10.887, 9.573], [-2.04, 6.913, 9.589], [1.766, 6.78, 9.607], [-9.637, 12.299, 9.649], [-0.059, 0.101, 9.675], [-3.717, 10.706, 9.708], [-5.626, 12.204, 9.801], [-2.408, 8.759, 11.051], [-4.044, 3.92, 11.366], [-7.408, 9.494, 11.534], [1.966, 3.055, 11.574], [-0.184, 4.527, 11.63], [-5.942, 7.667, 11.653], [-8.336, 11.924, 11.646], [2.546, 5.478, 11.689], [-2.313, 2.248, 11.834], [-5.643, 13.159, 12.093], [-3.632, 10.385, 12.26], [-2.095, 6.955, 12.442], [-10.558, 11.193, 12.454], [-0.046, 2.462, 12.831], [-2.256, 4.552, 12.955], [-7.542, 14.323, 13.02], [-6.015, 10.78, 13.089], [-4.153, 8.175, 13.12], [0.052, 6.208, 13.319], [-3.748, 12.446, 13.344], [-8.754, 9.857, 13.468], [-1.18, 9.026, 13.656], [1.682, 4.229, 13.871], [-7.808, 12.121, 14.13], [-4.291, 5.864, 14.261], [-6.123, 8.79, 14.398], [1.006, 8.104, 14.447], [0.125, 1.727, 15.26], [-6.504, 14.746, 15.277], [-1.407, 5.139, 15.323], [-4.886, 11.533, 15.338], [-2.969, 8.423, 15.349], [-2.114, 10.642, 16.048], [-0.684, 7.42, 16.086], [-9.18, 11.511, 16.055], [-7.705, 8.281, 16.096], [0.843, 3.992, 16.191], [-4.895, 9.48, 16.717], [-6.534, 12.75, 16.748], [3.541, 5.202, 16.731], [-1.795, 2.936, 16.686], [-3.275, 6.27, 16.631], [-5.813, 7.244, 17.375], [-7.332, 10.422, 17.366], [-8.86, 13.69, 17.324], [1.206, 6.137, 17.34], [-0.362, 9.496, 17.352], [-3.273, 10.16, 18.371], [-4.886, 13.369, 18.4], [-10.213, 11.183, 18.392], [-0.184, 3.6, 18.423], [-1.694, 6.911, 18.383], [-4.178, 7.891, 19.082], [-5.738, 11.101, 19.093], [-7.286, 14.375, 19.092], [-1.106, 1.368, 19.109], [-2.621, 4.653, 19.071], [-6.89, 6.803, 19.717], [-8.416, 9.991, 19.73], [1.6, 2.369, 19.719], [0.058, 5.704, 19.714], [-1.478, 9.0, 19.705], [-5.97, 9.042, 20.426], [-7.521, 12.272, 20.406], [2.475, 4.683, 20.375], [0.927, 7.991, 20.372], [-4.424, 5.82, 20.398], [-3.093, 8.346, 21.426], [-4.632, 11.582, 21.445], [-6.193, 14.794, 21.438], [-0.036, 1.747, 21.424], [-1.575, 5.069, 21.405], [-2.2, 10.631, 22.112], [-7.552, 8.395, 22.162], [-9.103, 11.594, 22.125], [0.85, 4.019, 22.057], [-0.696, 7.343, 22.095], [-4.859, 9.52, 22.776], [-6.409, 12.73, 22.773], [3.554, 5.103, 22.72], [-1.867, 2.979, 22.665], [-3.361, 6.266, 22.745], [-5.733, 7.253, 23.478], [-7.325, 10.47, 23.506], [-8.894, 13.704, 23.393], [1.069, 6.103, 23.356], [-0.43, 9.426, 23.412], [-3.25, 10.186, 24.495], [-4.843, 13.426, 24.53], [-10.211, 11.119, 24.469], [-0.235, 3.547, 24.376], [-1.738, 6.872, 24.488], [-4.08, 7.886, 25.17], [-5.698, 11.151, 25.175], [-7.35, 14.326, 25.094], [-1.212, 1.34, 25.004], [-2.614, 4.615, 25.069]]}, "structure_relaxed_in_r2scan": {"lattice_angstrom": [[3.846, 5.44, 0.0], [-11.539, 10.879, 0.0], [-1.318, 2.164, 41.852]], "species": ["Rh", "Rh", "Rh", "Rh", "Rh", "As", "As", "As", "As", "As", "As", "As", "As", "As", "Rh", "As", "Rh", "Rh", "Rh", "Rh", "Rh", "Rh", "Rh", "Si", "Si", "Si", "Si", "Rh", "Si", "Si", "Si", "Si", "Si", "Si", "Si", "Rh", "Rh", "Si", "Si", "Si", "Si", "Si", "Si", "Si", "Si", "Si", "Si", "Si", "Si", "Si", "Si", "Si", "Si", "Si", "Si", "Si", "Si", "Si", "Si", "Si", "Si", "Si", "Si", "Si", "Si", "Si", "Si", "Si", "Si", "Si", "Si", "Si", "Si", "Si", "Si", "Si", "Si", "Si", "Si", "Si", "Si", "Si", "Si", "Si", "Si", "Si", "Si", "Si", "Si", "Si", "Si", "Si", "Si", "Si", "Si", "Si", "Si", "Si", "Si", "Si", "Si", "Si", "Si", "Si", "Si", "Si", "Si", "Si", "Si", "Si", "Si", "Si", "Si", "Si", "Si", "Si", "Si", "Si", "Si", "Si", "Si", "Si", "Si", "Si", "Si", "Si", "Si", "Si", "Si", "Si", "Si", "Si", "Si", "Si", "Si", "Si", "Si", "Si", "Si", "Si", "Si", "Si", "Si", "Si", "Si", "Si", "Si", "Rh", "Si", "Si", "Si", "Si", "Si", "Rh", "Rh", "Si", "Si", "Si", "Si", "Si", "Rh", "Rh", "Rh", "Rh", "Rh", "Rh", "Rh", "Rh", "Rh", "As", "As", "As", "As", "As", "As", "As", "As", "As", "As", "Rh", "Rh", "Rh", "Rh", "Rh", "Rh", "Rh", "Rh", "Rh", "Rh", "As", "As", "As", "As", "As", "As", "As", "As", "As", "As", "Rh", "Rh", "Rh", "Rh", "Rh", "Rh", "Rh", "Rh", "Rh", "Rh", "As", "As", "As", "As", "As", "As", "As", "As", "As", "As", "Rh", "Rh", "Rh", "Rh", "Rh", "Rh", "Rh", "Rh", "Rh", "Rh", "As", "As", "As", "As", "As", "As", "As", "As", "As", "As", "Rh", "Rh", "Rh", "Rh", "Rh"], "cartesian_positions_angstrom": [[-8.711, 11.132, -16.257], [-1.555, 10.158, -16.095], [-0.086, 6.848, -16.064], [-7.146, 7.913, -16.054], [1.401, 3.458, -16.139], [2.285, 5.819, -15.475], [-7.628, 13.414, -15.423], [-6.104, 10.16, -15.381], [-4.404, 6.924, -15.358], [-3.121, 3.653, -15.344], [-0.174, 2.648, -14.5], [-10.211, 10.149, -14.469], [-3.186, 9.598, -14.409], [-1.555, 6.319, -14.19], [-7.969, 9.763, -13.872], [-4.151, 12.674, -13.817], [-9.27, 12.604, -13.853], [0.762, 5.414, -13.574], [-5.767, 6.102, -13.465], [-1.818, 4.031, -13.272], [-0.304, 0.454, -13.074], [-5.272, 10.161, -13.004], [-3.424, 7.666, -12.987], [-7.149, 11.685, -12.721], [2.285, 3.794, -12.727], [1.619, 7.204, -12.242], [-3.781, 5.261, -12.48], [-5.608, 13.477, -11.958], [-5.548, 7.862, -11.822], [-3.168, 10.11, -11.8], [0.929, 1.98, -11.63], [-7.427, 9.359, -11.569], [-0.113, 4.154, -11.632], [-7.178, 15.159, -11.437], [-1.74, 8.226, -11.376], [-8.233, 13.028, -11.184], [-3.44, 3.503, -11.151], [-5.751, 12.419, -9.838], [1.838, 6.778, -9.737], [-7.577, 10.878, -9.729], [-3.78, 11.028, -9.683], [-5.631, 6.848, -9.646], [-3.825, 5.32, -9.62], [-0.005, 5.342, -9.589], [3.792, 5.424, -9.484], [-1.912, 6.716, -9.559], [-9.646, 12.171, -9.469], [-5.745, 13.612, -7.772], [-3.8, 9.586, -7.767], [-1.955, 2.652, -7.741], [-7.67, 9.553, -7.731], [-5.716, 8.218, -7.736], [-3.84, 4.055, -7.652], [-1.917, 8.157, -7.683], [-0.032, 4.009, -7.676], [-7.69, 14.929, -7.607], [1.925, 2.71, -7.605], [-5.742, 12.26, -5.81], [-1.936, 6.798, -5.764], [-5.753, 6.834, -5.798], [-9.608, 12.209, -5.728], [1.909, 6.781, -5.78], [-7.664, 10.883, -5.782], [-3.854, 5.44, -5.756], [-3.823, 10.894, -5.796], [-11.545, 10.879, -5.734], [-0.018, 5.42, -5.778], [-7.693, 9.519, -3.846], [-3.846, 4.08, -3.846], [-3.846, 9.519, -3.846], [-7.693, 14.959, -3.846], [0.0, 4.08, -3.846], [-5.77, 13.599, -3.846], [-1.923, 8.159, -3.846], [-5.77, 8.159, -3.846], [-9.616, 13.599, -3.846], [-1.923, 2.72, -3.846], [-5.77, 12.239, -1.923], [-1.923, 6.8, -1.923], [-5.77, 6.8, -1.923], [-9.616, 12.239, -1.923], [1.923, 6.8, -1.923], [-7.693, 10.879, -1.923], [-3.846, 5.44, -1.923], [-3.846, 10.879, -1.923], [-11.539, 10.879, -1.923], [0.0, 5.44, -1.923], [-7.693, 9.519, 0.0], [-3.846, 4.08, 0.0], [-3.846, 9.519, 0.0], [-7.693, 14.959, 0.0], [0.0, 4.08, 0.0], [-5.77, 13.599, 0.0], [-1.923, 8.159, 0.0], [-5.77, 8.159, 0.0], [-9.616, 13.599, 0.0], [-1.923, 2.72, 0.0], [-5.77, 12.239, 1.923], [-1.923, 6.8, 1.923], [-5.77, 6.8, 1.923], [-9.616, 12.239, 1.923], [1.923, 6.8, 1.923], [-7.693, 10.879, 1.923], [-3.846, 5.44, 1.923], [-3.846, 10.879, 1.923], [-11.539, 10.879, 1.923], [0.0, 5.44, 1.923], [-7.693, 9.519, 3.846], [-3.846, 4.08, 3.846], [-3.846, 9.519, 3.846], [-7.693, 14.959, 3.846], [0.0, 4.08, 3.846], [-5.77, 13.599, 3.846], [-1.923, 8.159, 3.846], [-5.77, 8.159, 3.846], [-9.616, 13.599, 3.846], [-1.923, 2.72, 3.846], [-5.772, 12.268, 5.801], [-1.938, 6.789, 5.74], [-5.785, 6.799, 5.765], [-9.631, 12.248, 5.796], [1.916, 6.774, 5.78], [-7.697, 10.901, 5.766], [-3.86, 5.438, 5.753], [-3.871, 10.888, 5.771], [-11.542, 10.855, 5.808], [-0.021, 5.429, 5.762], [-3.887, 4.064, 7.652], [-0.055, 4.064, 7.678], [-1.967, 8.16, 7.633], [-7.686, 9.524, 7.667], [-5.775, 8.156, 7.69], [-9.636, 13.625, 7.727], [-1.966, 2.717, 7.684], [-3.874, 9.52, 7.68], [-7.693, 14.929, 7.758], [-5.743, 13.599, 7.772], [-0.233, 5.489, 9.512], [-3.872, 5.402, 9.575], [-5.781, 6.719, 9.54], [-7.593, 10.961, 9.526], [-2.077, 6.932, 9.621], [1.734, 6.742, 9.573], [-9.65, 12.207, 9.604], [-0.102, 0.058, 9.604], [-3.778, 10.762, 9.681], [-5.636, 12.294, 9.761], [-2.366, 8.775, 11.122], [-4.011, 3.921, 11.436], [-7.347, 9.59, 11.481], [1.934, 3.067, 11.625], [-0.162, 4.521, 11.653], [-5.993, 7.687, 11.66], [-8.433, 11.919, 11.627], [2.54, 5.456, 11.636], [-2.336, 2.2, 11.825], [-5.65, 13.182, 12.082], [-3.768, 10.41, 12.133], [-2.101, 6.946, 12.445], [-10.591, 11.204, 12.434], [-0.128, 2.449, 12.866], [-2.246, 4.573, 13.005], [-7.581, 14.349, 13.051], [-6.079, 10.838, 13.094], [-4.182, 8.228, 13.108], [0.076, 6.21, 13.328], [-3.793, 12.429, 13.327], [-8.731, 9.788, 13.449], [-1.088, 8.902, 13.736], [1.601, 4.196, 13.886], [-7.842, 12.155, 14.12], [-4.267, 5.836, 14.212], [-6.204, 8.777, 14.328], [1.177, 8.035, 14.456], [0.167, 1.736, 15.301], [-6.512, 14.778, 15.287], [-1.423, 5.146, 15.359], [-4.926, 11.527, 15.334], [-2.973, 8.426, 15.317], [-1.99, 10.558, 16.047], [-0.606, 7.378, 16.111], [-9.128, 11.518, 16.04], [-7.67, 8.213, 16.084], [0.833, 3.97, 16.239], [-4.886, 9.523, 16.741], [-6.491, 12.811, 16.778], [3.571, 5.227, 16.768], [-1.796, 3.002, 16.765], [-3.252, 6.332, 16.637], [-5.76, 7.213, 17.326], [-7.286, 10.41, 17.335], [-8.818, 13.711, 17.316], [1.22, 6.146, 17.346], [-0.266, 9.469, 17.35], [-3.231, 10.17, 18.349], [-4.839, 13.396, 18.404], [-10.175, 11.221, 18.404], [-0.159, 3.63, 18.456], [-1.663, 6.939, 18.385], [-4.147, 7.887, 19.05], [-5.719, 11.123, 19.081], [-7.272, 14.407, 19.102], [-1.097, 1.393, 19.111], [-2.584, 4.678, 19.08], [-6.856, 6.795, 19.699], [-8.387, 10.009, 19.727], [1.608, 2.402, 19.737], [0.074, 5.718, 19.742], [-1.442, 9.0, 19.726], [-5.938, 9.053, 20.391], [-7.488, 12.302, 20.396], [2.498, 4.713, 20.379], [0.951, 8.016, 20.385], [-4.406, 5.833, 20.386], [-3.072, 8.326, 21.397], [-4.608, 11.574, 21.416], [-6.166, 14.801, 21.423], [-0.017, 1.753, 21.422], [-1.548, 5.072, 21.416], [-2.178, 10.624, 22.089], [-7.534, 8.399, 22.097], [-9.092, 11.628, 22.092], [0.873, 4.038, 22.051], [-0.674, 7.354, 22.092], [-4.831, 9.5, 22.734], [-6.369, 12.73, 22.749], [3.575, 5.109, 22.718], [-1.832, 2.981, 22.67], [-3.334, 6.251, 22.73], [-5.73, 7.248, 23.432], [-7.304, 10.459, 23.448], [-8.872, 13.713, 23.384], [1.09, 6.112, 23.348], [-0.429, 9.428, 23.406], [-3.245, 10.18, 24.475], [-4.827, 13.445, 24.505], [-10.203, 11.167, 24.44], [-0.221, 3.585, 24.381], [-1.716, 6.899, 24.477], [-4.061, 7.836, 25.101], [-5.652, 11.104, 25.082], [-7.298, 14.323, 25.079], [-1.177, 1.313, 24.984], [-2.646, 4.648, 25.036]]}}, {"contact_face": "(001)", "contact_strains_percent": [6.5, -4.1], "area_angstrom2": 41.8, "formula": "As20Rh26Si50", "electron_barrier_eV": 0.48, "hole_barrier_eV": 0.64, "interface_energy_J_per_m2": 0.02, "rough_electron_barriers_at_the_semiconductors_upper_and_lower_faces_from_the_field_in_its_middle_eV": [0.55, 0.42], "depth_of_the_deepest_atom_whose_bonding_differs_from_the_bulks_angstrom": 3.9, "k_mesh": [4, 4, 1], "largest_force_eV_per_angstrom": 0.107, "relaxation_settled": true, "thickest_mixed_layer_angstrom": 2.0, "contact_atoms": 46, "contact_atoms_over_3.6_angstrom_from_the_semiconductors": 26, "structure_from_the_learned_potential": {"lattice_angstrom": [[3.846, 5.44, 0.0], [-3.846, 5.44, 0.0], [0.037, -5.057, 39.689]], "species": ["Rh", "Rh", "As", "As", "As", "As", "Rh", "Rh", "Rh", "Rh", "Si", "Si", "Si", "Si", "Si", "Si", "Rh", "Si", "Si", "Si", "Si", "Si", "Si", "Si", "Si", "Si", "Si", "Si", "Si", "Si", "Si", "Si", "Si", "Si", "Si", "Si", "Si", "Si", "Si", "Si", "Si", "Si", "Si", "Si", "Si", "Si", "Si", "Si", "Si", "Si", "Si", "Si", "Si", "Si", "Si", "Si", "Si", "Rh", "Si", "Si", "Si", "Si", "Rh", "Rh", "Rh", "Rh", "As", "As", "As", "As", "Rh", "Rh", "Rh", "Rh", "As", "As", "As", "As", "Rh", "Rh", "Rh", "Rh", "As", "As", "As", "As", "Rh", "Rh", "Rh", "Rh", "As", "As", "As", "As", "Rh", "Rh"], "cartesian_positions_angstrom": [[-1.899, 4.488, -14.522], [1.946, 4.481, -14.518], [0.013, 8.29, -13.943], [0.006, 2.848, -13.938], [1.923, 6.22, -12.868], [-1.918, 6.223, -12.812], [0.068, 9.881, -12.111], [-0.025, 4.441, -12.102], [0.027, 7.144, -11.421], [-0.036, 1.701, -11.423], [-1.912, 3.337, -11.159], [1.947, 3.772, -10.973], [-1.924, 7.163, -9.949], [0.057, 5.334, -9.819], [-0.049, 10.768, -9.821], [1.928, 6.943, -9.613], [-1.921, 5.535, -8.35], [0.072, 4.082, -7.734], [-1.919, 8.055, -7.718], [-0.064, 9.52, -7.734], [-1.92, 2.8, -7.676], [-1.919, 6.756, -5.763], [1.928, 6.838, -5.771], [-3.878, 5.435, -5.789], [0.04, 5.436, -5.787], [0.0, 9.519, -3.846], [0.0, 4.08, -3.846], [1.923, 2.72, -3.846], [-1.923, 2.72, -3.846], [-1.923, 6.8, -1.923], [1.923, 6.8, -1.923], [-3.846, 5.44, -1.923], [0.0, 5.44, -1.923], [0.0, 9.519, 0.0], [0.0, 4.08, 0.0], [-1.923, 8.159, 0.0], [-1.923, 2.72, 0.0], [-1.923, 6.8, 1.923], [1.923, 6.8, 1.923], [-3.846, 5.44, 1.923], [0.0, 5.44, 1.923], [0.0, 9.519, 3.846], [0.0, 4.08, 3.846], [-1.923, 8.159, 3.846], [-1.923, 2.72, 3.846], [-1.938, 6.798, 5.782], [1.929, 6.79, 5.786], [-3.848, 5.43, 5.771], [-0.008, 5.478, 5.727], [-0.014, 4.1, 7.586], [-0.004, 9.446, 7.661], [-1.985, 8.15, 7.713], [1.965, 8.13, 7.728], [-0.013, 5.074, 9.718], [0.001, 10.499, 9.771], [-2.394, 7.144, 9.857], [2.489, 7.156, 9.873], [0.057, 7.382, 10.207], [1.874, 4.037, 10.86], [-1.871, 4.03, 10.876], [0.055, 6.077, 12.113], [0.056, 0.49, 12.113], [-1.985, 7.568, 12.298], [2.064, 7.566, 12.32], [1.952, 4.876, 13.122], [-1.822, 4.883, 13.128], [0.042, 8.642, 13.713], [0.05, 3.198, 13.725], [-1.876, 6.553, 14.876], [1.97, 6.553, 14.871], [0.056, 10.341, 15.456], [0.059, 4.901, 15.489], [0.042, 2.184, 16.11], [0.04, 7.63, 16.104], [-1.878, 3.839, 16.74], [1.979, 3.839, 16.742], [0.052, 5.952, 17.86], [0.051, 0.514, 17.863], [-1.884, 7.596, 18.487], [1.961, 7.596, 18.484], [-1.863, 4.875, 19.12], [1.986, 4.875, 19.121], [0.045, 3.235, 19.744], [0.046, 8.675, 19.747], [-1.876, 6.552, 20.867], [1.971, 6.552, 20.867], [0.052, 4.908, 21.501], [0.055, 10.348, 21.502], [0.042, 2.187, 22.123], [0.046, 7.627, 22.125], [-1.875, 3.83, 22.756], [1.972, 3.84, 22.754], [0.054, 5.945, 23.878], [0.047, 0.506, 23.877], [-1.883, 7.584, 24.473], [1.963, 7.592, 24.496]]}, "structure_relaxed_in_r2scan": {"lattice_angstrom": [[3.846, 5.44, 0.0], [-3.846, 5.44, 0.0], [-0.288, -4.998, 39.703]], "species": ["Rh", "Rh", "As", "As", "As", "As", "Rh", "Rh", "Rh", "Rh", "Si", "Si", "Si", "Si", "Si", "Si", "Rh", "Si", "Si", "Si", "Si", "Si", "Si", "Si", "Si", "Si", "Si", "Si", "Si", "Si", "Si", "Si", "Si", "Si", "Si", "Si", "Si", "Si", "Si", "Si", "Si", "Si", "Si", "Si", "Si", "Si", "Si", "Si", "Si", "Si", "Si", "Si", "Si", "Si", "Si", "Si", "Si", "Rh", "Si", "Si", "Si", "Si", "Rh", "Rh", "Rh", "Rh", "As", "As", "As", "As", "Rh", "Rh", "Rh", "Rh", "As", "As", "As", "As", "Rh", "Rh", "Rh", "Rh", "As", "As", "As", "As", "Rh", "Rh", "Rh", "Rh", "As", "As", "As", "As", "Rh", "Rh"], "cartesian_positions_angstrom": [[-1.715, 4.303, -14.568], [2.106, 4.304, -14.598], [0.341, 8.045, -13.965], [0.336, 2.603, -13.941], [1.96, 6.044, -12.881], [-1.878, 6.039, -12.842], [0.317, 9.696, -12.25], [0.321, 4.243, -12.196], [-0.077, 7.007, -11.429], [-0.137, 1.54, -11.353], [-1.709, 3.399, -11.074], [2.198, 3.42, -11.049], [-1.971, 6.872, -9.798], [0.196, 5.151, -9.962], [-0.244, 10.518, -9.928], [1.887, 6.844, -9.651], [-1.908, 4.632, -9.044], [0.042, 4.042, -7.681], [-1.916, 8.104, -7.777], [-0.03, 9.482, -7.662], [-1.909, 2.612, -7.651], [-1.923, 6.804, -5.786], [1.921, 6.767, -5.706], [-3.844, 5.436, -5.768], [-0.001, 5.43, -5.777], [0.0, 9.519, -3.846], [0.0, 4.08, -3.846], [1.923, 2.72, -3.846], [-1.923, 2.72, -3.846], [-1.923, 6.8, -1.923], [1.923, 6.8, -1.923], [-3.846, 5.44, -1.923], [0.0, 5.44, -1.923], [0.0, 9.519, 0.0], [0.0, 4.08, 0.0], [-1.923, 8.159, 0.0], [-1.923, 2.72, 0.0], [-1.923, 6.8, 1.923], [1.923, 6.8, 1.923], [-3.846, 5.44, 1.923], [0.0, 5.44, 1.923], [0.0, 9.519, 3.846], [0.0, 4.08, 3.846], [-1.923, 8.159, 3.846], [-1.923, 2.72, 3.846], [-1.934, 6.786, 5.753], [1.936, 6.785, 5.752], [-3.845, 5.42, 5.774], [0.0, 5.469, 5.735], [0.002, 4.063, 7.584], [0.003, 9.466, 7.679], [-1.952, 8.134, 7.679], [1.957, 8.132, 7.678], [0.002, 4.9, 9.775], [0.001, 10.679, 9.694], [-2.206, 6.978, 9.741], [2.214, 6.982, 9.743], [0.004, 7.162, 10.403], [1.887, 3.829, 10.891], [-1.874, 3.832, 10.897], [0.016, 5.828, 12.238], [0.012, 0.287, 12.028], [-2.053, 7.377, 12.354], [2.056, 7.38, 12.359], [1.953, 4.695, 13.15], [-1.908, 4.698, 13.153], [0.014, 8.457, 13.712], [0.012, 3.047, 13.705], [-1.955, 6.428, 14.844], [1.951, 6.421, 14.85], [0.027, 10.164, 15.474], [0.03, 4.717, 15.488], [-0.017, 2.006, 16.153], [-0.022, 7.446, 16.114], [-1.911, 3.682, 16.718], [1.939, 3.681, 16.721], [0.013, 5.782, 17.85], [0.012, 0.339, 17.867], [-1.932, 7.444, 18.48], [1.913, 7.448, 18.476], [-1.897, 4.728, 19.123], [1.944, 4.728, 19.121], [0.004, 3.061, 19.728], [0.008, 8.503, 19.73], [-1.881, 6.406, 20.863], [1.96, 6.404, 20.859], [-0.008, 4.74, 21.465], [0.001, 10.184, 21.464], [0.068, 2.025, 22.11], [0.078, 7.463, 22.114], [-1.904, 3.701, 22.744], [1.948, 3.697, 22.737], [-0.01, 5.784, 23.868], [-0.025, 0.348, 23.86], [-1.775, 7.463, 24.439], [2.048, 7.46, 24.456]]}}], "notes_on_the_results": {"notes": ["in 2 of its 3 cells the two crystals have mixed, so the interface isn't abrupt: the barrier there is that of the mixed layer found, and not of the contact's own crystal and face, and the interface energy includes the heat of that reaction, as far as this thin cell and short search let it go", "the search could add or remove atoms at the chemical potentials given, as if from a reservoir, and the interface energy includes what that gained; had the two crystals been their only source, with pure elements left over, the same cells would give 0.67 J/m², or less if those elements reacted in turn"]}, "run_times": ["structure search with the learned potential PET-MAD, 4 runs (96 to 244 atoms): 722 to 1,941 s each on 16 vCPUs (AMD EPYC).", "r²SCAN relaxation in our DFT code, 2 runs (96 to 148 atoms): 519 to 560 s each on 16 vCPUs (Intel Xeon).", "r²SCAN single point in our DFT code (148 atoms): 1,746 s on 16 vCPUs (Intel Xeon).", "r²SCAN relaxation in our DFT code (244 atoms): 252 s on 60 vCPUs (AMD EPYC).", "r²SCAN single point in our DFT code (244 atoms): 147 s on 60 vCPUs (AMD EPYC).", "r²SCAN single point in our DFT code (96 atoms): 131 s on 16 vCPUs (Intel Xeon)."]}